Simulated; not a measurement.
{"formula": "La5GeSi2", "space_group": "I4/mcm", "property": "magnetic moments under pressure", "method": {"name": "r²SCAN, from cells of slightly less and more volume with the shape and atoms relaxed, at 0 K", "program": "dft", "known_error": "In our tests of r²SCAN on three strongly magnetic metals, the net moment's fall with pressure was within 12% of the measured one in two of them, but three times too small in YFe₂, and in 29 crystals whose d ln m/d ln V was 1 or more, another meta-GGA found no magnetic order in half, and typically differed by a factor of two in the rest."}, "notes": ["The remaining notes are on the crystal's structure and ground state.", "r²SCAN can give a metal moments that are too large, or that the real one lacks, and can choose the wrong order."], "values": {"log_moment_slope_with_log_volume": 1.4, "hydrostatic_bulk_modulus_GPa": 51.1}, "structure": {"cell": {"a": 8.045, "c": 14.108}, "sites": [["La", "4c", 0, 0, 0], ["La", "16l", 0.1784, 0.6784, 0.1463], ["Ge", "4a", 0, 0, 0.25], ["Si", "8h", 0.3885, 0.8885, 0]], "relaxed_in": "r²SCAN", "starting_structure": "a calculated one from the Alexandria database"}, "ground_state": {"method": "r²SCAN", "program": "dft", "energy_above_hull_meV_per_atom": 3, "magnetic_order": "ferromagnetic"}, "notes_on_the_results": {"notes": ["With 2% less and more volume (steps of 0.02 in ln V), and the shape and atoms relaxed, in the same magnetic order, the pressure changes by +1.07 and −0.97 GPa, which is a bulk modulus of 51.1 GPa. Each 1% of volume changes a by 0.21% and c by 0.57%.", "The integral of the spin density's size, which is 0.26 μB per atom, changes by −2.77% when squeezed and by +2.81% when stretched, so d ln m/d ln V is 1.40. The net moment changes by −0.012 and +0.012 μB per formula unit."]}, "run_times": {"this_property": ["r²SCAN relaxation in a fixed cell, 7 runs (16 atoms, 200 k-points, spin-polarised): from 56 s to 1.7 min (both of those: 4 steps) on 16 vCPUs, summing to 9.8 min."]}}